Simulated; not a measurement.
{"formula": "Sr2LaIrO6", "space_group": "R-3", "property": "Raman spectrum", "method": {"name": "harmonic modes at Γ, from force constants by displacements in r²SCAN", "program": "The DFT code, with our own scripts for the modes and their symmetries", "known_error": "In our tests on 8 metals, half of 23 measured Raman lines were met within 2.1%, but three were 13 to 15% off."}, "notes": ["Only a few kinds of bond are examined in naming a mode's motion, so it may also stretch others.", "The lines' areas aren't calculated.", "Scattering by magnons is left out.", "The k-points can move a metal's low modes far: in our tests a denser mesh raised one by half in one metal, and made a large imaginary one real in another.", "The values leave out spin–orbit coupling.", "The remaining notes are on the crystal's structure and ground state.", "Without a U, r²SCAN can turn an insulating oxide or halide with moments into a metal.", "The magnetic orders were compared without spin–orbit coupling, which is strong on Ir, and can change which is lowest.", "r²SCAN can give a metal moments that are too large, or that the real one lacks, and can choose the wrong order."], "caution": "Some of these results are doubtful; see the notes after them.", "structure": {"cell": {"a": 6.058, "c": 13.977}, "sites": [["Sr", "6c", 0, 0, 0.2637], ["La", "3a", 0, 0, 0], ["Ir", "3b", 0, 0, 0.5], ["O", "18f", 0.0402, 0.4351, 0.2467]], "relaxed_in": "r²SCAN", "starting_structure": "a calculated one, made by putting other elements into a structure from the Materials Project or the Crystallography Open Database and relaxing it with the learned potential PET-OMat"}, "values": {"lines_allowed_by_symmetry": 8, "strongest_line_cm-1": null, "strongest_line_percent_of_area": null, "strongest_line_efficiency_1e-9_per_cm_per_sr": null, "total_efficiency_1e-9_per_cm_per_sr": null, "lines": [{"frequency_cm-1": 101, "symmetry": "Eg", "kinetic_energy_and_motion": "O 56%, Sr 44%"}, {"frequency_cm-1": 107, "symmetry": "Ag", "kinetic_energy_and_motion": "Sr 99%"}, {"frequency_cm-1": 170, "symmetry": "Eg", "kinetic_energy_and_motion": "Sr 56%, O 44%"}, {"frequency_cm-1": 259, "symmetry": "Ag", "kinetic_energy_and_motion": "O 100%; turns IrO₆ groups"}, {"frequency_cm-1": 329, "symmetry": "Ag", "kinetic_energy_and_motion": "O 99%; bends IrO₆ groups"}, {"frequency_cm-1": 372, "symmetry": "Eg", "kinetic_energy_and_motion": "O 100%; bends IrO₆ groups"}, {"frequency_cm-1": 504, "symmetry": "Eg", "kinetic_energy_and_motion": "O 100%; stretches Ir–O antisymmetrically"}, {"frequency_cm-1": 729, "symmetry": "Ag", "kinetic_energy_and_motion": "O 100%; stretches Ir–O symmetrically"}], "optical_modes_by_where_symmetry_allows_them": {"Raman": "4Ag + 4Eg", "infrared": "5Au + 5Eu"}}, "ground_state": {"method": "r²SCAN", "program": "dft", "energy_above_hull_meV_per_atom": 40, "magnetic_order": "ferromagnetic"}, "notes_on_the_results": {"notes": ["In r²SCAN the crystal has no gap, so any laser would be in resonance.", "A separate calculation of its harmonic spectrum, by frozen waves, found no imaginary mode at its own wavevectors.", "The remaining notes are on the crystal's structure and ground state.", "Another structure of this formula, one built by analogy with a form of Sr₂CeIrO₆, in space group P2_1/c, lies 6 meV per atom below the crystal.", "The Ir ions lie on a symmetry axis and, by a rough count from the net moment, may have their d level partly filled. Uniform strains that split it led to no clearly lower state, but no run started from a Jahn–Teller distortion that alternates from ion to ion. So r²SCAN could have missed a gap that needs such a distortion, or an order of the orbitals or charges.", "Spin–orbit coupling takes the ground state's density of states at the Fermi level from 0.17 to 0.20 per eV per atom.", "By the formula's charges, its Ir has four 5d electrons, and in an octahedron spin–orbit coupling usually leaves such an ion with no moment (J = 0). So the real crystal may well have no moments on Ir, and no order of them. In our tests K₂OsBr₆ and Ba₂YIrO₆ kept their moments even with the coupling, though both are really non-magnetic (Warzanowski et al., doi:10.1103/PhysRevB.108.125120, 2023; and Hammerath et al., arXiv:1707.06027, 2017)."]}, "run_times": {"this_property": ["r²SCAN finite-difference Γ-point phonons with their ground state (10 atoms, 640 k-points, spin-polarised): 10 min on 16 vCPUs (Intel Xeon)."]}}